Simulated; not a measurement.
{"formula": "HgIn2PaBr6", "space_group": "C2", "property": "refractive index and optical absorption", "method": {"name": "r²SCAN+rVV10 by independent particles, moved to HSE06's gap, without excitons, local fields, phonons or spin–orbit coupling", "program": "dft", "known_error": "We have no test on magnets, and in our tests on 54 other crystals with direct gaps over 1.2 eV, it missed the refractive index measured below the gap by 3% on average."}, "notes": ["Spin–orbit coupling, which is left out, splits a partly filled f shell, and may change the gap and this spectrum markedly.", "The onsets share the error of HSE06's gap. We have no test on such magnets, and in our tests on four magnetic dioxides of actinides HSE06 missed the measured gap by 0.3 eV on average.", "Coordinates of k are in the reciprocal axes of the conventional cell.", "The remaining notes are on the crystal's structure and ground state.", "Few compounds of Pa have been made, so a missing competing phase is likelier than usual.", "A partly filled 5f shell has several states in r²SCAN, and a calculation can end in one that is up to 0.1 eV per atom above the lowest, with another gap and another ranking of the magnetic orders.", "r²SCAN puts the filled 5f levels of protactinium too high and the empty ones too low, so the real gap may be much wider than r²SCAN's, as it was by 1.5 to 2 eV in our tests of three dioxides.", "The ground state's two gaps alone don't show whether spin–orbit coupling has inverted the bands.", "r²SCAN+rVV10 can choose the wrong magnetic order, or give one to a crystal that really has none."], "caution": "Some of these results are doubtful; see the notes after them.", "structure": {"cell": {"a": 8.201, "b": 11.086, "c": 7.38, "beta": 105.13}, "sites": [["Hg", "2a", 0, 0, 0], ["In", "4c", 0.1797, 0.5002, 0.039], ["Pa", "2b", 0, 0.7494, 0.5], ["Br", "2b", 0, 0.5002, 0.5], ["Br", "2b", 0, 0.9992, 0.5], ["Br", "4c", 0.188, 0.2587, 0.2233], ["Br", "4c", 0.1893, 0.7408, 0.231]], "relaxed_in": "r²SCAN+rVV10", "starting_structure": "a calculated one from the Alexandria database"}, "values": {"refractive_index_at_long_wavelengths": 3.97, "electronic_permittivity": 21.6, "refractive_index_at_589_nm": 1.72, "refractive_index_at_589_nm_by_polarisation": {"along a": 0.37, "perpendicular to the ab plane": 2.36, "along b": 2.43}, "birefringence_at_long_wavelengths": 5.148, "birefringence_at_589_nm": 2.055, "abbe_number": null, "onset_of_direct_absorption_at_1_per_μm_eV": 0.6, "onset_above_band_gap_eV": 0.07, "onset_of_direct_absorption_at_10_per_μm_eV": 0.62, "direct_absorption_at_589_nm_per_μm": 16, "efficiency_of_an_ideal_solar_cell_0.5_μm_thick_by_direct_absorption_percent": 15.3}, "ground_state": {"method": "r²SCAN+rVV10", "program": "dft", "energy_above_hull_meV_per_atom": 36, "magnetic_order": "ferromagnetic", "kind_of_order_is_decided_in_this_method": false}, "notes_on_the_results": {"notes": ["Every transition is moved up by 0.20 eV, which makes the least direct gap 0.60 eV, as in HSE06. The band gap in HSE06 is 0.53 eV, and without phonons nothing is absorbed between the two.", "The transition across r²SCAN+rVV10's least direct gap, at a point near k = (0.51, 0.01, −0.27), is allowed: its Kane energy 2|p|²/m is 2.33 eV, as a mean over polarisations. Another strong transition lies only 0.14 eV higher, and isn't counted.", "Some polarisation reaches 1 per μm at 0.60 eV, and at 2.10 eV all of them do, a spread of 1.50 eV. The first polarisation lies along a and the last along b, 90° apart.", "Up to 8 eV, the mean ε₂, smoothed by 0.1 eV, has peaks of 50 at 0.7 eV and 6.6 at 5.6 eV.", "Light of 589 nm lies above the direct gap, so the index there is the real part of a complex one, which we haven't tested and which can change fast with the wavelength. The mean index rises by 0.1020 from 656 to 486 nm, for an Abbe number of 7.1, which doesn't count, since the crystal absorbs at or near those wavelengths.", "The mean indices, the absorption, its onsets and the efficiency are from n and k averaged over the three principal polarisations, whose permittivities are the eigenvalues of the complex tensor. The electronic permittivity is the mean of those eigenvalues in the static limit, and so needn't be the mean index squared. At 589 nm the three polarisations have indices of 0.37, 2.36 and 2.43, and coefficients 4πk/λ of 46, 1.3 and 1.0 per μm. The onsets that are given for single polarisations are for linear ones, which needn't be these. Where the polarisations differ much, a real film or powder can be far from their mean, depending on its grains' size and orientation. For the first polarisation, ε₁ is negative, and a flat face would reflect 77% of the light, so the coefficient says how fast light dies away inside the crystal, and not how much of a beam is absorbed. Strong transitions at lower photon energies push at least one polarisation's ε₁ near or below zero there. Local fields and those transitions' lifetimes would move and weaken that resonance, so the values at this wavelength are only rough.", "Sunlight (AM1.5G) offers 65.8 mA/cm² above the band gap of 0.53 eV, of which a film 500 nm thick on a mirror, with no reflection at its front, absorbs 62.2 by direct transitions. With only the radiative loss of a perfect absorber with that gap, a film's efficiency would be 15.3%.", "In a magnet one shift for all transitions is crude, and those within an ion's own shell, which colour many such crystals, are missing. With Pa, spin–orbit coupling could lower the edge by anything from almost nothing to about 1.2 eV, and no value from this spectrum is corrected for that. If p, d or f levels of Hg and Pa form a band edge, spin–orbit coupling mixes them, which can shrink the spread between polarisations. r²SCAN+rVV10 misplaces the f levels of Pa, so the transitions from or to them are unreliable.", "Where absorption is strong near so narrow a direct gap, a small error in that gap changes the index greatly, even at long wavelengths. So the index, the permittivity and any birefringence may be far off.", "The remaining notes are on the crystal's structure and ground state.", "The crystal's relaxation began in space group P1 with 10 atoms in the primitive cell, and ended within 0.03 Å of the higher symmetry of space group C2.", "The ground state's moments on protactinium are the spins alone, without the orbital moments that spin–orbit coupling brings. The real moments on protactinium, and their order, may be quite different, or they may vanish.", "The magnetic order is undecided, since the lowest states are too close to rank with confidence.", "An earlier run with moments ended about 12 meV per atom below the ground state that is given, in a state of the electrons that the final runs didn't find again. So the crystal's energy is probably too high by about that, and the differences between its magnetic orders are in doubt."]}, "run_times": {"this_property": ["HSE06 single point with band energies, 2 runs (10 atoms, 3×3×3 k-mesh, bands at 10 k-points, spin-polarised): 6.3 to 7.2 min each on 16 vCPUs (Intel Xeon).", "PBEsol+U single point, 2 runs (10 atoms, 8 k-points, spin-polarised): 14 to 56 s each on 4 vCPUs (Intel Xeon).", "PBEsol+U search for the lowest filling of the orbitals (10 atoms, 8 k-points, spin-polarised, light settings): 83 s on 4 vCPUs (AMD EPYC).", "r²SCAN+rVV10 single point with independent-particle optics, 2 runs (10 atoms, 144 k-points, spin-polarised): 3.2 min (1 k-point for the optics, 26 empty bands) and 70 min (69 empty bands, k·p interpolation between the k-points) on 16 vCPUs (Intel Xeon).", "Together these used 23 vCPU-hours."]}}